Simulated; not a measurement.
{"series": "Permittivity and gap: rock-salt MgO with 1 Be for Mg in 16 formula units, as a (hkl) film at +2% biaxial strain", "what_changes": "the film's plane", "about": "These values are gathered from the members' own records, and the series may have further members that aren't given here. A pair of members is compared in the methods that have both. The methods disagree on it if two put it in opposite orders, each by more than any stated margin, and it's otherwise too close to tell if one is within that margin. Signs are counted likewise. A percentage is null where the mean size is within the margin. Agreement between methods doesn't show that they're right.", "quantities": [{"quantity": "1000 over the static permittivity normal to the film", "methods_and_checks": ["DFT in VASP at 0 K, in small ordered cells, from structures that the learned potential PET-MAD proposed. Each functional has its own relaxations. Of the checks against measurements that bear on such cells, r²SCAN+rVV10 passed 2 and missed 2, as the members' records say. It missed the check of changes with doping and alloying. A doped cell is one arrangement in one shape of cell, either of which can decide the sign of a change. Measured films of about Mg₁₃Be₃O₁₆ have a permittivity of 18 (Lee and others), nearly twice MgO's, which this method misses: r²SCAN+rVV10 gives about 9.6, against MgO's 9.5."], "members": [{"member": "(001)", "note": "By formal charges, its ions' shifts give a polarisation in µC/cm² of 12.4 in r²SCAN+rVV10, 12.3 in PBEsol and 11.8 in the LDA.", "r²SCAN+rVV10": 116.9, "PBEsol": 110.0, "LDA": 113.8}, {"member": "(111)", "note": "By formal charges, its ions' shifts give a polarisation in µC/cm² of 12.7 in r²SCAN+rVV10, 12.5 in PBEsol and 12.1 in the LDA.", "r²SCAN+rVV10": 96.8, "PBEsol": 90.5, "LDA": 96.8}], "agreement": {"margin": 0.9, "all methods": {"on_each_member's_sign": {"agree": 2, "disagree": 0}, "on_each_pair's_order": {"agree": 1, "disagree": 0}}, "PBEsol against r²SCAN+rVV10": {"on_each_member's_sign": {"agree": 2, "disagree": 0}, "on_each_pair's_order": {"agree": 1, "disagree": 0}, "mean_difference": -6.6, "mean_absolute_difference_as_percent_of_the_mean_size": 6.2, "mean_absolute_difference_in_changes_between_members_as_percent_of_their_mean_size": 3.0}, "LDA against r²SCAN+rVV10": {"on_each_member's_sign": {"agree": 2, "disagree": 0}, "on_each_pair's_order": {"agree": 1, "disagree": 0}, "mean_difference": -1.55, "mean_absolute_difference_as_percent_of_the_mean_size": 1.5, "mean_absolute_difference_in_changes_between_members_as_percent_of_their_mean_size": 15.4}}}, {"quantity": "1000 over the mean static permittivity", "methods_and_checks": ["DFT in VASP at 0 K, in small ordered cells, from structures that the learned potential PET-MAD proposed. Each functional has its own relaxations. Of the checks against measurements that bear on such cells, r²SCAN+rVV10 passed 2 and missed 2, as the members' records say. It missed the check of changes with doping and alloying. A doped cell is one arrangement in one shape of cell, either of which can decide the sign of a change. Measured films of about Mg₁₃Be₃O₁₆ have a permittivity of 18 (Lee and others), nearly twice MgO's, which this method misses: r²SCAN+rVV10 gives about 9.6, against MgO's 9.5."], "members": [{"member": "(001)", "note": "By formal charges, its ions' shifts give a polarisation in µC/cm² of 12.4 in r²SCAN+rVV10, 12.3 in PBEsol and 11.8 in the LDA.", "r²SCAN+rVV10": 93.5, "PBEsol": 87.1, "LDA": 92.7}, {"member": "(111)", "note": "By formal charges, its ions' shifts give a polarisation in µC/cm² of 12.7 in r²SCAN+rVV10, 12.5 in PBEsol and 12.1 in the LDA.", "r²SCAN+rVV10": 95.5, "PBEsol": 89.2, "LDA": 95.4}], "agreement": {"margin": 0.7, "all methods": {"on_each_member's_sign": {"agree": 2, "disagree": 0}, "on_each_pair's_order": {"agree": 1, "disagree": 0}}, "PBEsol against r²SCAN+rVV10": {"on_each_member's_sign": {"agree": 2, "disagree": 0}, "on_each_pair's_order": {"agree": 1, "disagree": 0}, "mean_difference": -6.35, "mean_absolute_difference_as_percent_of_the_mean_size": 6.7, "mean_absolute_difference_in_changes_between_members_as_percent_of_their_mean_size": 5.0}, "LDA against r²SCAN+rVV10": {"on_each_member's_sign": {"agree": 2, "disagree": 0}, "on_each_pair's_order": {"agree": 1, "disagree": 0}, "mean_difference": -0.45, "mean_absolute_difference_as_percent_of_the_mean_size": 0.5, "mean_absolute_difference_in_changes_between_members_as_percent_of_their_mean_size": 35.0}}}, {"quantity": "the permittivity between fields of ±1 MV/cm normal to the film", "methods_and_checks": ["DFT in VASP at 0 K, in small ordered cells, from structures that the learned potential PET-MAD proposed. Each functional has its own relaxations. For such cells it has no check against measurements. A doped cell is one arrangement in one shape of cell, either of which can decide the sign of a change."], "members": [{"member": "(001)", "r²SCAN+rVV10": 8.56, "PBEsol": 9.1, "LDA": 8.79}, {"member": "(111)", "r²SCAN+rVV10": 10.3, "PBEsol": 11.1, "LDA": 10.3}], "agreement": {"margin": 0.3, "all methods": {"on_each_member's_sign": {"agree": 2, "disagree": 0}, "on_each_pair's_order": {"agree": 1, "disagree": 0}}, "PBEsol against r²SCAN+rVV10": {"on_each_member's_sign": {"agree": 2, "disagree": 0}, "on_each_pair's_order": {"agree": 1, "disagree": 0}, "mean_difference": 0.67, "mean_absolute_difference_as_percent_of_the_mean_size": 7.1, "mean_absolute_difference_in_changes_between_members_as_percent_of_their_mean_size": 14.9}, "LDA against r²SCAN+rVV10": {"on_each_member's_sign": {"agree": 2, "disagree": 0}, "on_each_pair's_order": {"agree": 1, "disagree": 0}, "mean_difference": 0.115, "mean_absolute_difference_as_percent_of_the_mean_size": 1.2, "mean_absolute_difference_in_changes_between_members_as_percent_of_their_mean_size": 13.2}}}, {"quantity": "the gap, in eV", "methods_and_checks": ["DFT in VASP at 0 K, in small ordered cells, from structures that the learned potential PET-MAD proposed. Each functional has its own relaxations, but for the hybrids and any G₀W₀, which are on the r²SCAN+rVV10 structures. Of the checks against measurements that bear on such cells, HSE06 passed 1 and missed none, as the members' records say. A doped cell is one arrangement in one shape of cell, either of which can decide the sign of a change."], "members": [{"member": "(001)", "r²SCAN+rVV10": 5.32, "PBEsol": 4.28, "LDA": 4.65, "HSE06": 6.23, "dielectric-dependent hybrid": 7.6}, {"member": "(111)", "r²SCAN+rVV10": 5.15, "PBEsol": 4.12, "LDA": 4.49, "HSE06": 6.07, "dielectric-dependent hybrid": 7.44}], "agreement": {"margin": 0.02, "all methods": {"on_each_member's_sign": {"agree": 2, "disagree": 0}, "on_each_pair's_order": {"agree": 1, "disagree": 0}}, "PBEsol against r²SCAN+rVV10": {"on_each_member's_sign": {"agree": 2, "disagree": 0}, "on_each_pair's_order": {"agree": 1, "disagree": 0}, "mean_difference": -1.04, "mean_absolute_difference_as_percent_of_the_mean_size": 19.8, "mean_absolute_difference_in_changes_between_members_as_percent_of_their_mean_size": 5.9}, "LDA against r²SCAN+rVV10": {"on_each_member's_sign": {"agree": 2, "disagree": 0}, "on_each_pair's_order": {"agree": 1, "disagree": 0}, "mean_difference": -0.665, "mean_absolute_difference_as_percent_of_the_mean_size": 12.7, "mean_absolute_difference_in_changes_between_members_as_percent_of_their_mean_size": 5.9}, "HSE06 against r²SCAN+rVV10": {"on_each_member's_sign": {"agree": 2, "disagree": 0}, "on_each_pair's_order": {"agree": 1, "disagree": 0}, "mean_difference": 0.915, "mean_absolute_difference_as_percent_of_the_mean_size": 17.5, "mean_absolute_difference_in_changes_between_members_as_percent_of_their_mean_size": 5.9}, "dielectric-dependent hybrid against r²SCAN+rVV10": {"on_each_member's_sign": {"agree": 2, "disagree": 0}, "on_each_pair's_order": {"agree": 1, "disagree": 0}, "mean_difference": 2.28, "mean_absolute_difference_as_percent_of_the_mean_size": 43.6, "mean_absolute_difference_in_changes_between_members_as_percent_of_their_mean_size": 5.9}}}]}